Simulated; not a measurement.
{"formula": "AgIn(SeO4)2", "space_group": "R-3", "property": "spin–orbit splittings at the band edges", "method": {"name": "r²SCAN with spin–orbit coupling", "program": "dft", "known_error": "In our tests on 11 semiconductors with no atom heavier than tellurium, r²SCAN's split-off energies were typically 5% under the measured ones (in Carrier and Wei, arXiv:cond-mat/0403409), while its gaps are usually too narrow, and its spin splittings have had only one test against measurement (Sakano et al., arXiv:1205.3005)."}, "notes": ["The bands, and so the gap, were made self-consistent with spin–orbit coupling, with no atom moved.", "The crystal has an inversion, which with time reversal keeps every level twofold, so no band's spins are split.", "The remaining notes are on the crystal's structure and ground state.", "r²SCAN puts Cu's and Ag's filled d levels too high, so such a compound's gap is typically 0.8 to 1.5 eV too narrow, and can close."], "structure": {"cell": {"a": 5.011, "c": 22.029}, "sites": [["Ag", "3a", 0, 0, 0], ["In", "3b", 0, 0, 0.5], ["Se", "6c", 0, 0, 0.2508], ["O", "6c", 0, 0, 0.3241], ["O", "18f", -0.001, 0.3107, 0.225]], "relaxed_in": "r²SCAN", "starting_structure": "a calculated one from the Alexandria database"}, "values": {"r²SCAN_gap_without_the_coupling_eV": 2.43, "r²SCAN_gap_with_the_coupling_eV": 2.34, "valence_top_at": "Γ", "conduction_bottom_at": "Γ", "valence_spin_splitting_meV": 0, "valence_spin_splitting_coefficient_α_eV_Å": 0, "conduction_spin_splitting_meV": 0, "conduction_spin_splitting_coefficient_α_eV_Å": 0}, "ground_state": {"method": "r²SCAN", "program": "dft", "energy_above_hull_meV_per_atom": 27, "magnetic_order": "none"}, "notes_on_the_results": {"notes": ["Without the coupling, neither edge is a threefold level that lies clear of the other bands, so no split-off energy is given."]}, "run_times": {"this_property": ["r²SCAN+SOC single point with band energies (12 atoms, 64 k-points, with a search for the band edges over many further k-points): 6 s on 16 vCPUs (AMD EPYC)."]}}